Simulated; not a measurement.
{"formula": "KNa2Ni2O4", "space_group": "P2_1/c", "property": "band gap and magnetic moments under pressure", "method": {"name": "r²SCAN+U (U = 2.4 eV on Ni), from cells of slightly less and more volume with the shape and atoms relaxed, at 0 K", "program": "dft", "known_error": "In our tests of r²SCAN on nine mostly stiff crystals without moments, the gap's dE/d ln V was on average 1.0 eV from the measured one and its dE/dP 7 meV per GPa, though a soft crystal's error per GPa can be many times that, and those tests say nothing of a magnet's slopes."}, "notes": ["The remaining notes are on the crystal's structure and ground state.", "In our tests on oxides, the gap in r²SCAN with a U missed measured ones by 0.5 eV on average, and was about as often too wide as too narrow.", "r²SCAN+U can choose the wrong magnetic order, or give one to a crystal that really has none."], "caution": "Some of these results are doubtful; see the notes after them.", "structure": {"cell": {"a": 5.7, "b": 10.695, "c": 9.013, "beta": 114.81}, "sites": [["K", "4e", 0.1737, 0.1105, 0.4574], ["Na", "4e", 0.1127, 0.7007, 0.3753], ["Na", "4e", 0.1144, 0.0792, 0.8946], ["Ni", "4e", 0.4573, 0.5833, 0.6976], ["Ni", "4e", 0.4934, 0.6658, 0.2391], ["O", "4e", 0.2247, 0.7169, 0.6589], ["O", "4e", 0.2364, 0.0509, 0.1786], ["O", "4e", 0.2947, 0.5417, 0.2516], ["O", "4e", 0.3048, 0.2108, 0.7716]], "relaxed_in": "r²SCAN+U (U = 2.4 eV on Ni)", "starting_structure": "a calculated one from the Materials Project"}, "values": {"gap_slope_with_pressure_meV_per_GPa": -13.8, "gap_slope_with_log_volume_eV": 0.77, "least_direct_gap_slope_with_log_volume_eV": 0.8, "log_moment_slope_with_log_volume": 0.73, "hydrostatic_bulk_modulus_GPa": 55.7}, "ground_state": {"method": "r²SCAN+U", "program": "dft", "energy_above_hull_meV_per_atom": 12, "band_gap_eV": 1.01, "magnetic_order": "ferromagnetic", "kind_of_order_is_decided_in_this_method": false}, "notes_on_the_results": {"notes": ["With 2% less and more volume (steps of 0.02 in ln V), and the shape and atoms relaxed, in the same magnetic order, the pressure changes by +1.17 and −1.06 GPa, which is a bulk modulus of 55.7 GPa. Each 1% of volume changes a by 0.20%, b by 0.18% and c by 0.55%, and the angles too.", "The r²SCAN+U gap changes by −15 meV when squeezed and by +16 meV when stretched, so dE/d ln V is 0.77 eV and dE/dP is −13.8 meV per GPa.", "The least direct gap changes by −15 meV when squeezed and by +17 meV when stretched, so its dE/d ln V is 0.80 eV and its dE/dP is −14.3 meV per GPa.", "The integral of the spin density's size, which is 0.15 μB per atom, changes by −1.23% when squeezed and by +1.70% when stretched, so d ln m/d ln V is 0.73. The net moment doesn't change.", "A slope of under 1 eV in the volume is within the method's error, so even its sign is unsure.", "The remaining notes are on the crystal's structure and ground state.", "The magnetic order is undecided, since the lowest states are too close to rank with confidence."]}, "run_times": {"this_property": ["r²SCAN+U relaxation in a fixed cell, 9 runs (36 atoms, 84 k-points, spin-polarised): from 66 s (2 steps) to 2.2 min (5 steps) on 16 vCPUs (AMD EPYC), summing to 14 min.", "r²SCAN+U single point with band energies, 3 runs (36 atoms, 84 k-points, bands at 33 k-points, spin-polarised): 60 to 91 s each on 16 vCPUs, summing to 3.6 min.", "Together these used 4.6 vCPU-hours."]}}